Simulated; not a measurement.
{"formula": "In2O(PO4)", "space_group": "P-1", "property": "electric field gradients and quadrupole couplings", "method": {"name": "r²SCAN", "program": "dft", "known_error": "In our tests on 74 crystals, 83 quadrupole couplings of various elements lay typically 10% from the measured ones, and within 25% four times in five, though small ones can be far off."}, "notes": ["The gradients are for atoms at rest. Vzz is the tensor's principal value of largest size. A coupling is the size of eQVzz/h, for the isotope's tabulated quadrupole moment Q (Stone, IAEA, INDC(NDS)-0833, 2021). A site's number counts its element's sites in the structure's order.", "Spin–orbit coupling is left out, which can move the gradients at and beside In. In our tests it moved some heavy elements' by next to nothing, and Bi's in Bi₂Se₃ by over half.", "The remaining notes are on the crystal's structure and ground state.", "The gap in r²SCAN is typically 20 to 30% too narrow, by our tests."], "caution": "Some of these results are doubtful; see the notes after them.", "structure": {"cell": {"a": 5.259, "b": 6.369, "c": 6.832, "alpha": 107.65, "beta": 109.26, "gamma": 95.76}, "sites": [["In", "2i", 0.0693, 0.2878, 0.0127], ["In", "2i", 0.3332, 0.8689, 0.7296], ["P", "2i", 0.3341, 0.3195, 0.6042], ["O", "2i", 0.1014, 0.3063, 0.3896], ["O", "2i", 0.2087, 0.1752, 0.7112], ["O", "2i", 0.256, 0.9865, 0.0359], ["O", "2i", 0.4214, 0.7673, 0.4374], ["O", "2i", 0.4433, 0.5639, 0.7749]], "relaxed_in": "r²SCAN", "starting_structure": "a measured one from the Crystallography Open Database"}, "values": {"sites": {"In1": {"Vzz_1e21_V_per_m2": -21.1, "asymmetry": 0.71, "Vzz_axis": "at 52° to its shortest bond (to O)", "isotope": "115In", "quadrupole_coupling_size_MHz": 393, "highest_NQR_line_MHz": 62.8}, "In2": {"Vzz_1e21_V_per_m2": 5.03, "asymmetry": 0.69, "Vzz_axis": "at 67° to its shortest bond (to O)", "isotope": "115In", "quadrupole_coupling_size_MHz": 93.9, "highest_NQR_line_MHz": 15.0}, "P": {"Vzz_1e21_V_per_m2": 1.03, "asymmetry": 0.63}, "O1": {"Vzz_1e21_V_per_m2": 9.27, "asymmetry": 0.62, "isotope": "17O", "quadrupole_coupling_size_MHz": 5.74, "highest_NQR_line_MHz": 1.62}, "O2": {"Vzz_1e21_V_per_m2": 8.58, "asymmetry": 0.85, "isotope": "17O", "quadrupole_coupling_size_MHz": 5.31, "highest_NQR_line_MHz": 1.44}, "O3": {"Vzz_1e21_V_per_m2": 2.7, "asymmetry": 0.43, "isotope": "17O", "quadrupole_coupling_size_MHz": 1.67, "highest_NQR_line_MHz": 0.485}, "O4": {"Vzz_1e21_V_per_m2": 10.0, "asymmetry": 0.45, "isotope": "17O", "quadrupole_coupling_size_MHz": 6.22, "highest_NQR_line_MHz": 1.8}, "O5": {"Vzz_1e21_V_per_m2": 8.81, "asymmetry": 0.58, "isotope": "17O", "quadrupole_coupling_size_MHz": 5.45, "highest_NQR_line_MHz": 1.55}}}, "ground_state": {"method": "r²SCAN", "program": "dft", "energy_above_hull_meV_per_atom": 0, "magnetic_order": "none"}, "notes_on_the_results": {"notes": ["By Löwdin's projections, In1's p orbital along the axis of Vzz holds 0.57 electrons, and the two across it 0.31 each on average; In2's p orbital along the axis of Vzz holds 0.36 electrons, and the two across it 0.38 each on average. These counts move charge from anions to cations, so they compare only between sites with like neighbours, and to about 0.03 electron. They can explain a change of tens of percent in a gradient, but no smaller one.", "Where the asymmetry is near 1, Vzz's sign and axis say little."]}, "run_times": {"this_property": ["r²SCAN single point with electric field gradients (16 atoms, 210 k-points): 6 s on 16 vCPUs (AMD EPYC).", "r²SCAN single point (16 atoms, 210 k-points): 10 s on 16 vCPUs (AMD EPYC).", "Together these used 4.3 vCPU-minutes."]}}